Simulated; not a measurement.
{"formula": "FeNi2", "space_group": "I4_1/amd", "property": "electric field gradients and quadrupole couplings", "method": {"name": "r²SCAN", "program": "our DFT code", "known_error": "In our tests on 74 crystals, none a known magnet or with a U, 83 quadrupole couplings lay typically 10% from the measured ones, but small ones can be far off, and in four salts with nearly degenerate d orbitals Fe's Mössbauer splittings were mostly 1.6 to 3 times too large."}, "notes": ["The gradients are for atoms at rest. Vzz is the tensor's principal value of largest size. A coupling is the size of eQVzz/h, for the isotope's tabulated quadrupole moment Q (Stone, IAEA, INDC(NDS)-0833, 2021). A site's number counts its element's sites in the structure's order.", "The gradients are those of the magnetic state, whose order, uneven filling of the orbitals or slight distortion can give a site a gradient or an asymmetry that the structure's symmetry forbids. Where it makes a site's atoms differ, the largest is given. An NQR line leaves out the hyperfine field of that order, which would split it.", "The remaining notes are on the crystal's structure and ground state.", "r²SCAN puts the magnetic metals Cr, Fe and Co too low in energy beside many of their compounds, so one that has been made can seem unstable, most of all where that element is among its competing phases.", "r²SCAN can give a metal moments that are too large, or that the real one lacks, and can choose the wrong order."], "caution": "Some of these results are doubtful; see the notes after them.", "structure": {"origin_choice": 2, "cell": {"a": 3.523, "c": 21.236}, "sites": [["Fe", "8e", 0, 0.25, 0.2932], ["Ni", "8e", 0, 0.25, 0.125], ["Ni", "8e", 0, 0.25, 0.7921]], "relaxed_in": "r²SCAN", "starting_structure": "a calculated one from the Alexandria database"}, "values": {"sites": {"Fe": {"Vzz_1e21_V_per_m2": 2.08, "asymmetry": 0.31}, "Ni1": {"Vzz_1e21_V_per_m2": 1.49, "asymmetry": 0.18, "Vzz_axis": "at right angles to c", "isotope": "61Ni", "quadrupole_coupling_size_MHz": 5.83, "highest_NQR_line_MHz": 2.93}, "Ni2": {"Vzz_1e21_V_per_m2": -1.4, "asymmetry": 0.25, "Vzz_axis": "at right angles to c", "isotope": "61Ni", "quadrupole_coupling_size_MHz": 5.46, "highest_NQR_line_MHz": 2.76}}}, "ground_state": {"method": "r²SCAN", "program": "our DFT code", "energy_above_hull_meV_per_atom": 15, "magnetic_order": "ferromagnetic"}, "notes_on_the_results": {"notes": ["By Löwdin's projections, Ni1's d orbitals hold 8.81 electrons, and dxy + dx²−y² − (dxz + dyz)/2 − dz² is +0.05, with z along the axis of Vzz; Ni2's d orbitals hold 8.81 electrons, and dxy + dx²−y² − (dxz + dyz)/2 − dz² is −0.04, with z along the axis of Vzz. These counts move charge from anions to cations, so they compare only between sites with like neighbours, and to about 0.03 electron. A positive imbalance makes Vzz more positive, but uneven p orbitals, which aren't counted, often outweigh it.", "The gradient at Ni1 and Ni2 is less sure than the known error says. In our repeats of gradients over 0.3 × 10²¹ V/m² that passed our other checks, our DFT code's and VASP's sizes differed by over a quarter at 17 of 48 sites of Ni and 12 of 44 of Ir, against 4% of all others.", "At Fe, a coarser mesh of k-points may change the gradient by up to a quarter, or by 0.04 × 10²¹ V/m² where it is small."]}, "run_times": {"this_property": ["Our DFT code, r²SCAN single point with electric field gradients, 2 runs (12 atoms, spin-polarised): 30 s (675 k-points) and 68 s (1,600 k-points) on 16 vCPUs (AMD EPYC).", "Our DFT code, r²SCAN single point (12 atoms, 675 k-points, spin-polarised): 36 s on 16 vCPUs (AMD EPYC).", "Together these used 36 vCPU-minutes."]}}